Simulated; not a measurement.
{"formula": "Na4CuTeO6", "space_group": "C2/c", "property": "relaxed structure and formation energy", "method": {"name": "r²SCAN+U (U = 3 eV on Cu)", "program": "dft", "known_error": "On oxides, oxysalts and halides of mono- and divalent Cu in our tests, each left out of the fit of its elements' energies, it missed measured formation enthalpies by 0.02 eV per atom on average. Its competing phases and elements may have used any of our builds. Put on one zero, their energies agreed within 0.13 meV per atom in nine of ten, but about one magnetic run in fifty ended in another state."}, "notes": ["A learned potential took the relaxation's first steps, and DFT finished it. No distortion of lower symmetry was looked for, except any that an order of spins or orbitals brings, so the crystal may be unstable against one.", "The values with spin–orbit coupling rest on a further run, with no atom moved and the spins started along c. All the others leave it out.", "The hull is built from a list of measured and predicted phases of these elements, in the same method. Most of those were relaxed by a learned potential and then loosely by DFT, which in a few left the potential's cell as it was.", "The energies of the metals with a U, and of O₂, F₂ and Cl₂, each have a shift that is fitted to measured formation enthalpies.", "A label such as Na1 counts that element's sites, in the structure's order.", "The formation energy is relative to bcc Na, Cu's fitted energy, trigonal Te and O₂'s fitted energy.", "Our list of phases has no other structure of this formula, so none was compared.", "In our tests on ten oxides and oxychlorides of divalent Cu, the gap in r²SCAN with a U missed measured ones by 0.4 eV on average, and was from 1.0 too narrow to 0.4 too wide.", "r²SCAN+U can choose the wrong magnetic order, or give one to a crystal that really has none."], "caution": "Some of these results are doubtful; see the notes after them.", "values": {"formation_energy_eV_per_atom": -1.636, "energy_above_hull_meV_per_atom": 0, "band_gap_eV": 2.14, "gap_is_direct": false, "least_direct_gap_eV": 2.51, "density_g_per_cm3": 4.46, "volume_Å3_per_atom": 11.77, "magnetic_order": "ferromagnetic", "kind_of_order_is_decided_in_this_method": false, "net_moment_μB_per_formula_unit": 1.0, "formation_energy_with_spin_orbit_eV_per_atom": -1.631, "band_gap_with_spin_orbit_eV": 2.14, "dimensions_of_bonding": 3, "is_polar": false, "nearest_neighbours_Å": {"Te–O": 1.89, "Cu–O": 1.98, "Na–O": 2.22}, "neighbours": {"Na1 and Na2": "6 O at 2.22 to 2.55 Å [NaO₆ octahedron, uneven bonds, angles 70 to 102°]", "Na3": "6 O at 2.28 to 2.52 Å [NaO₆ octahedron, uneven bonds, angles 70 to 101°]", "Cu": "4 O at 1.98 Å [CuO₄ square, angles 82 to 98°]", "Te": "6 O (2 at 1.89, 2 at 1.98 and 2 at 1.99 Å) [TeO₆ octahedron, angles 81 to 94°]", "O1 and O3": "1 Cu at 1.98 Å, 1 Te at 1.98 to 1.99 Å (Cu–O–Te 98 to 99°) and 4 Na at 2.36 to 2.55 Å", "O2": "1 Te at 1.89 Å and 4 Na at 2.22 to 2.34 Å"}, "shortest_distances_of_other_pairs_Å": {"Na–Na": 2.97, "Na–Cu": 3.22}, "lowest_mixture_of_other_formulas": [{"formula": "Na4TeO5", "space_group": "P-1", "share_of_atoms": 0.833, "formation_energy_eV_per_atom": -1.773, "structure_is_from": "the Materials Project"}, {"formula": "CuO", "space_group": "C2/c", "share_of_atoms": 0.167, "formation_energy_eV_per_atom": -0.813, "structure_is_from": "the Materials Project"}], "energy_above_that_mixture_meV_per_atom": -24}, "structure": {"cell": {"a": 5.651, "b": 9.897, "c": 10.443, "beta": 104.72}, "sites": [["Na", "4e", 0, 0.224, 0.25], ["Na", "4e", 0, 0.5631, 0.25], ["Na", "8f", 0.2427, 0.413, 0.501], ["Cu", "4c", 0.25, 0.25, 0], ["Te", "4e", 0, 0.895, 0.25], ["O", "8f", 0.0744, 0.2464, 0.6299], ["O", "8f", 0.1076, 0.0298, 0.1498], ["O", "8f", 0.1715, 0.3803, 0.1264]], "relaxed_in": "r²SCAN+U (U = 3 eV on Cu)", "before_relaxation": {"source": "a calculated one from the Open Quantum Materials Database", "space_group": "C2/c", "cell": {"a": 5.641, "b": 9.888, "c": 10.456, "beta": 104.51}, "sites": [["Na", "4e", 0, 0.2236, 0.25], ["Na", "4e", 0, 0.563, 0.25], ["Na", "8f", 0.2426, 0.4129, 0.5014], ["Cu", "4c", 0.25, 0.25, 0], ["Te", "4e", 0, 0.8948, 0.25], ["O", "8f", 0.0759, 0.2476, 0.6291], ["O", "8f", 0.1086, 0.0311, 0.1488], ["O", "8f", 0.1687, 0.38, 0.1264]]}}, "notes_on_the_results": {"notes": ["The lowest orders that were compared lie within 1 meV per magnetic atom of each other, so in this method the crystal would order only below about 10 K, if at all, unless other pairs of spins couple more strongly.", "Through their 6 O, Na1 and Na2 each share edges with 7 Na and 3 Te, and corners with 4 Na (Na–O–Na 153 to 163°) and 4 Cu. Through its 6 O, Na3 shares edges with 7 Na, 1 Cu and 2 Te, and corners with 4 Na (Na–O–Na 153 to 163°), 2 Cu and 2 Te. Through its 4 O, Cu shares edges with 2 Na and 2 Te, and corners with 12 Na. Through its 6 O, Te shares edges with 10 Na and 2 Cu, and corners with 4 Na.", "The relaxed crystal is itself among the listed phases, one from OQMD.", "The magnetic order is undecided, since the lowest states are too close to rank with confidence.", "The gap depends on the order: in r²SCAN+U and on the same k-points, another state, with opposed spins and no net moment, has a gap that is 0.10 eV wider.", "Occupations of the d shells' natural orbitals, out of 1 for each spin, with U = 3 eV on Cu: Cu, majority 1.00 × 2, 0.99 × 2, 0.98 and minority 1.00 × 2, 0.99, 0.98, 0.39.", "The electrons with a U may settle in several states, and this is the lowest that a search found in this cell.", "The band gap runs from the top of the valence bands at the zone-boundary point k = (0.5, 0.5, −0.5) in the majority spin to the bottom of the conduction bands at a point near k = (0.44, 0, −0.51) in the other. The least direct gap within one spin lies at a point near k = (0.34, 1, −0.3). Here k is in the reciprocal axes of the conventional cell."]}, "run_times": {"relaxation_and_ground_state": ["The learned potential PET-MAD, first guess at the structure, which DFT may not use (24 atoms): 15 s on 4 vCPUs (AMD EPYC).", "r²SCAN+U single point, 17 runs (spin-polarised): from 5 s (24 atoms, 48 k-points, light settings) to 72 s (24 atoms, 144 k-points) on 16 vCPUs, summing to 7.4 min.", "r²SCAN+U single point, 3 runs (24 atoms, light settings): from 16 s (40 k-points) to 20 s (24 k-points, spin-polarised) on 4 vCPUs (Intel Xeon), summing to 55 s.", "r²SCAN+U search for the lowest filling of the orbitals, 2 runs (24 atoms, 12 k-points, spin-polarised, light settings): 21 to 37 s each on 4 vCPUs (Intel Xeon).", "r²SCAN+U relaxation (24 atoms, 40 k-points, spin-polarised, 5 steps): 28 s on 16 vCPUs (Intel Xeon).", "r²SCAN+U single point with band energies, 3 runs (24 atoms, spin-polarised): from 20 s (24 k-points, bands at 19 k-points) to 42 s (144 k-points, bands at 62 k-points) on 16 vCPUs (Intel Xeon), summing to 1.7 min.", "r²SCAN+U+SOC single point with band energies (24 atoms, 24 k-points, bands at 19 k-points): 44 s on 16 vCPUs (Intel Xeon).", "Together these used 2.9 vCPU-hours."]}}